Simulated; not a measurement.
{"formula": "CoRh6Pt", "space_group": "C2/m", "property": "magnetic ground state among collinear orders", "method": {"name": "r²SCAN", "program": "dft", "known_error": "On metals of V to Ni other than oxides and halides in our tests, it told rightly whether a magnet has a net moment or is an antiferromagnet in 82 of 96, made strong magnets' net moments 14% too large on average, and gave moments to 13 of 22 that have no magnetic order. Its competing phases and elements may have used any of our builds. Put on one zero, their energies agreed within 0.13 meV per atom in nine of ten, but about one magnetic run in fifty ended in another state."}, "notes": ["The moments are spins alone, and a site's is that within a sphere whose radius is about 0.4 of its atom's shortest bond.", "A label such as Rh1 counts that element's sites, in the structure's order.", "The values with spin–orbit coupling rest on a further run, with no atom moved and the spins started along c. All the others leave it out.", "r²SCAN puts the magnetic metals Cr, Fe and Co too low in energy beside many of their compounds, so one that has been made can seem unstable, most of all where that element is among its competing phases.", "Plain r²SCAN's moments in the antiferromagnetic metals that we tested were about right where the measured ones are large, but 1 to 2 μB too high where those are about 2 μB or less. Plain r²SCAN also gives moments, small or large, to many metals that have no magnetic order."], "caution": "Some of these results are doubtful; see the notes after them.", "structure": {"cell": {"a": 8.483, "b": 3.802, "c": 7.575, "beta": 116.47}, "sites": [["Co", "2a", 0, 0, 0], ["Rh", "4i", 0.2457, 0, 0.3668], ["Rh", "4i", 0.2514, 0, 0.8807], ["Rh", "4i", 0.4983, 0, 0.757], ["Pt", "2c", 0, 0, 0.5]], "relaxed_in": "r²SCAN", "starting_structure": "a calculated one from the Alexandria database"}, "values": {"magnetic_order": "antiferromagnetic", "kind_of_order_is_decided_in_this_method": true, "net_moment_μB_per_formula_unit": 0.0, "site_moments_μB": {"Co": [2.24, -2.24], "Rh1": [0.2, -0.2], "Rh2": [0.36, -0.36], "Rh3": [0.33, -0.33]}, "with_spin_orbit": {"sizes_of_spin_moments_μB": {"Co": 2.23, "Rh": {"from": 0.19, "to": 0.34}}}, "without_it_on_the_same_k_points": {"sizes_of_spin_moments_μB": {"Co": 2.24, "Rh": {"from": 0.2, "to": 0.35}}}, "list_of_orders": [{"order": "the ground state's order (spins opposed in none of the Co–Co pairs at 3.81 Å, none at 4.65 Å, all at 7.09 Å and none at 7.11 Å)", "energy_meV_per_magnetic_atom": -3.7}, {"order": "parallel spins", "energy_meV_per_magnetic_atom": 0}, {"order": "spins opposed in none of the Co–Co pairs at 3.81 Å, none at 4.65 Å, half at 7.09 Å and none at 7.11 Å", "energy_meV_per_magnetic_atom": 0.6}, {"order": "spins opposed in none of the Co–Co pairs at 3.81 Å, half at 4.65 Å, all at 7.09 Å and half at 7.11 Å", "energy_meV_per_magnetic_atom": 25}, {"order": "spins opposed in all of the Co–Co pairs at 3.81 Å, half at 4.65 Å, half at 7.09 Å and half at 7.11 Å", "energy_meV_per_magnetic_atom": 73}]}, "ground_state": {"method": "r²SCAN", "program": "dft", "energy_above_hull_meV_per_atom": 35}, "notes_on_the_results": {"notes": ["By their coarse meshes of k-points, the list's energies can be several meV off.", "Spins are parallel out to 4.65 Å, and opposed in half of the Co–Co pairs at 7.10 Å and in all at 7.57 Å. The spins form alternating (001) layers, 6.8 Å apart.", "This is the lowest state found from ten collinear starts. The list's distances and energies, per Co, are from rougher runs with fewer k-points, on the structure relaxed from parallel spins. With the two compared states relaxed and with the full k-points, this state lies 10.9 meV per Co below parallel spins. The list leaves out further states, from +26 up."]}}